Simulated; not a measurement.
{"step": "CH3C(CH)CH2* + O* → CH2C(CH)CH2* + OH*", "face": "Ru(10-15)", "about": "Part of a network of reactions for the thermal atomic layer deposition of Ru on itself. The slab was cut from the crystal at rev-vdW-DF2's lattice (a = 2.711, c = 4.276 Å), and is 7.2 Å thick, with its lowest 50% of atoms held. It has narrow (0001) terraces, between steps of both close-packed sorts. In rev-vdW-DF2's tests of this slab with Cl, CO and an adatom, a finer k-mesh than the energies' moved an energy of adsorption by up to 0.01 eV (0.6%), a wider cell (where the site was the same) by 0.01 eV (0.6%), and more held layers by 0.13 eV (7.0%), where the percentages are of those energies' mean size.", "method": "Plane-wave PAW DFT in our DFT code. rev-vdW-DF2 made the structures and vibrations, from starts that learned potentials proposed, and r²SCAN+rVV10, optB88-vdW and RPBE are single points on those structures. optB88-vdW is close kin to rev-vdW-DF2, so their agreement shows little, and RPBE has no dispersion, so it binds large fragments too weakly. A star marks what is adsorbed. Each fragment is alone in its cell on a clean face, where a film that grows is crowded and rough. Energies are electronic, with no zero-point energy unless they say so. The slab is Ru80, with its lowest 40 atoms held, in a cell of 1.35 nm² by 25 Å, with a dipole correction. Its k-mesh is 2×2 shifted for structures and 3×3 for energies, which are extrapolated from a Gaussian smearing of 0.2 eV. Each energy had a search for lower electronic states. rev-vdW-DF2's also tested for a magnet, and the other methods have spin only where it found one. Wavenumbers are with the slab held still, so by the reduced mass the stretch of a bond to one of its atoms is too low, by up to about half where that atom is much the lighter. Reactants and products are each at their lowest found, and apart, from runs that aren't among those timed here. Atoms count as bonded within 1.22 times the sum of their covalent radii plus 0.1 Å, and hollows of different stacking aren't told apart.", "search": "The learned potential PET-MAD began 18 scans and 40 guesses with the bonds half made, and refined the lowest, which it also tried at 24 other places. Another learned potential climbed from 32 copies of the lowest tops. DFT tried 3 of the lowest paths, and a lower one may exist. Moves between sites and conformers are taken to be faster than the step. One calculator jumped between all these structures, which is the likely cause of any warning on its trajectory's energy.", "known_errors": ["Against 15 barriers of small molecules on Ru, Rh, Ir and NiAl, derived from measurements (three are those of functionals that match molecular beams, one of them RPBE), the mean absolute error was 0.41 eV (46% of the mean size) in rev-vdW-DF2, 0.50 (55%) in r²SCAN+rVV10, 0.35 (39%) in optB88-vdW and 0.16 (18%) in RPBE. On average rev-vdW-DF2 put the 7 from the gas 0.56 eV (77%) too low, the 5 splittings on the surface 0.29 eV (31%) too low and the 3 recombinations 0.28 eV (22%) too high. In rev-vdW-DF2, 29 differences between them of over 0.2 eV (0.87 on average) were 58% off, and 86% had the right sign. So rev-vdW-DF2 missed our pass mark (0.2 eV and 25%, with differences under 50% off and 85% right in sign). RPBE met it. Trends between faces are barely tested. No measured case had a halogen, a precursor or a large ligand, or was on Mo or a silicide.", "A random 162 steps were searched again on PET-MAD alone, about three times as hard and from another seed. In rev-vdW-DF2 its top was over 0.1 eV lower (about 14% of a typical barrier) in 24, and that much higher in 11. Only 10 of the lower ones were converged saddles that lead to the products, and those were at most 0.5 eV lower.", "As a test of the program alone, VASP made r²SCAN+rVV10 single points on the same structures for 1099 steps of smaller fragments without spin. Its barriers differed from our DFT code's by a mean 0.004 eV (0.6% of their mean size), and by at most 0.03."], "outcome": "The top is a saddle that was converged on DFT's forces, with a negative curvature along its mode. DFT relaxations from its two sides gave the structures before and after it. Those could stop at 0.05 eV/Å, so either may be a shelf and no true minimum.", "top_above_the_reactants_eV": {"rev-vdW-DF2": 1.47, "r²SCAN+rVV10": 1.5, "optB88-vdW": 1.58, "RPBE": 1.83, "range": "0.36 eV, 23% of their mean size (0.11 eV without RPBE)"}, "reaction_energy_eV": {"rev-vdW-DF2": -0.25, "r²SCAN+rVV10": -0.32, "optB88-vdW": -0.21, "RPBE": -0.03, "range": "0.29 eV, 143% of their mean size (0.11 eV without RPBE)", "signs": "too near zero to tell"}, "rates": {"about": "By transition-state theory, at kT/h over the highest in free energy of the top and the two sides, with no tunnelling, diffusion or count of equivalent paths. Where two fragments meet, a constant is per site, and is to be multiplied by both coverages. The adsorbate's atoms vibrate harmonically on a rigid slab, with imaginary modes and those under 50 cm⁻¹ raised to that, which understates the entropy of what is loosely bound.", "°C": [200, 300, 400], "forward": {"rev-vdW-DF2_zero_point_change_to_the_top_eV": -0.16, "rev-vdW-DF2_prefactor_over_the_top_at_300_°C_per_s": "1.5e+12", "log10_rate_constant_per_s": {"rev-vdW-DF2": [-1.8, 0.6, 2.4], "r²SCAN+rVV10": [-2.1, 0.4, 2.2], "optB88-vdW": [-2.9, -0.3, 1.6], "RPBE": [-5.6, -2.5, -0.3], "range": [3.8, 3.1, 2.7], "range_without_RPBE": [1.1, 0.9, 0.8]}}, "backward": {"rev-vdW-DF2_zero_point_change_to_the_top_eV": -0.12, "rev-vdW-DF2_prefactor_over_the_top_at_300_°C_per_s": "2.6e+12", "log10_rate_constant_per_s": {"rev-vdW-DF2": [-4.7, -1.7, 0.4], "r²SCAN+rVV10": [-5.7, -2.5, -0.3], "optB88-vdW": [-5.4, -2.3, -0.1], "RPBE": [-6.1, -2.9, -0.6], "range": [1.4, 1.2, 1.0], "range_without_RPBE": [1.0, 0.8, 0.7]}}}, "in_rev-vdW-DF2": {"apart": {"CH3C(CH)CH2*": "C to 3 Ru (×2); C to 1 Ru; H to 1 Ru", "O*": "O to 2 Ru", "CH2C(CH)CH2*": "C to 3 Ru; H to 1 Ru; C to 2 Ru; C to 1 Ru (×2)", "OH*": "O to 2 Ru"}, "along_the_path": {"before": {"eV_against_the_top_on_the_structures_mesh": -1.09, "parting_C7–H9_Å": 1.1, "forming_H9–O11_Å": 3.14, "bonded": "C to 3 Ru; H to 1 Ru; C to 1 Ru (×2); O to 3 Ru"}, "top": {"eV_against_the_top_on_the_structures_mesh": 0.0, "parting_C7–H9_Å": 1.49, "forming_H9–O11_Å": 1.33, "bonded": "C to 3 Ru; H to 1 Ru (×2); C to 2 Ru; C to 1 Ru (×2); O to 3 Ru"}, "after": {"eV_against_the_top_on_the_structures_mesh": -1.07, "parting_C7–H9_Å": 3.19, "forming_H9–O11_Å": 0.97, "bonded": "C to 3 Ru; H to 1 Ru; C to 2 Ru; C to 1 Ru (×2); O to 3 Ru"}}, "at_the_top": {"bonds_to_the_slab_Å": {"C1–Ru(s)": [2.09, 2.11, 2.16], "H2–Ru(s)": [1.8], "C3–Ru(s)": [2.37, 2.39], "C4–Ru(s)": [2.11], "C7–Ru(s)": [2.2], "H9–Ru(s)": [1.81], "O11–Ru(s)": [2.04, 2.14, 2.17]}, "own_bonds_Å": {"C1–H2": 1.23, "C1–C3": 1.5, "C3–C4": 1.46, "C3–C7": 1.49}, "bader_charge_e": -1.34, "bader_charges_e": {"C1": -0.44, "C3": -0.09, "C4": -0.17, "C7": -0.23, "O11": -0.92}, "work_function_eV": {"clean": 4.87, "with_it": 4.51}, "d_band_centre_of_the_bonded_atoms_when_clean_eV": -1.44, "largest_move_of_a_slab_atom_Å": 0.09, "wavenumbers_cm-1": "1486i 134 189 226 264 320 352 391 412 442 464 503 550 575 623 655 819 861 910 956 1006 1063 1194 1229 1378 1381 1402 1608 1794 2951 2979 3032 3060", "structure_Å": "C1 0.00 0.00 0.11; H2 -1.02 -0.07 0.80; C3 1.07 0.06 1.15; C4 1.60 -1.20 1.66; H5 2.22 -1.14 2.56; H6 0.91 -2.06 1.64; C7 1.36 1.33 1.86; H8 0.50 2.01 1.91; H9 2.46 2.30 1.60; H10 1.83 1.16 2.84; O11 3.26 3.21 1.04; Ru(s) 0.12 1.39 -1.45; Ru(s) 0.41 -1.36 -1.45; Ru(s) -1.99 -0.23 -0.71; Ru(s) 2.39 1.60 -0.07; Ru(s) 2.74 -1.12 -0.11; Ru(s) 4.34 3.19 -0.84; Ru(s) 2.03 4.35 -0.12"}}, "run_times": ["a search for a fragment's poses with the learned potential PET-MAD (90 atoms): 732 s on 16 vCPUs (Intel Xeon).", "a search for a step's saddles with the learned potential PET-MAD (91 atoms): 2,320 s on 16 vCPUs (Intel Xeon).", "rev-vdW-DF2 search for a saddle and its ends in our DFT code, with the learned potential PET-MAD choosing the steps (91 atoms): 1,531 s on 16 vCPUs (Intel Xeon).", "rev-vdW-DF2 relaxation of a slab in our DFT code (80 atoms): 45 s on 16 vCPUs (AMD EPYC).", "rev-vdW-DF2 single point on a slab in our DFT code, with a search for lower electronic states, 3 runs (80 to 91 atoms): 31 to 810 s each on 16 vCPUs (AMD EPYC).", "r²SCAN+rVV10 single point on a slab in our DFT code, with a search for lower electronic states, 2 runs (80 to 91 atoms): 170 to 260 s each on 16 vCPUs (AMD EPYC).", "optB88-vdW single point on a slab in our DFT code, with a search for lower electronic states, 2 runs (80 to 91 atoms): 45 to 78 s each on 16 vCPUs (AMD EPYC).", "RPBE single point on a slab in our DFT code, with a search for lower electronic states, 2 runs (80 to 91 atoms): 39 to 70 s each on 16 vCPUs (AMD EPYC, Intel Xeon).", "searches for saddles and their ends with a learned potential, and not DFT (91 atoms): 24 s on one shared H100.", "rev-vdW-DF2 force constants of an adsorbate by finite differences in our DFT code, 2 runs (91 atoms): 794 to 916 s each on 16 vCPUs (AMD EPYC)."]}